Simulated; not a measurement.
{"formula": "PtSnO4", "space_group": "Cmmm", "property": "refractive index and optical absorption", "method": {"name": "r²SCAN by independent particles, moved to HSE06's gap, without excitons, local fields, phonons or spin–orbit coupling", "program": "dft", "known_error": "In our tests on 54 crystals with direct gaps over 1.2 eV, it missed the refractive index measured below the gap by 3% on average, while Abbe numbers were about a quarter too high, and absorption near the edge was often only half the measured."}, "notes": ["The onsets share the error of HSE06's gap. We have no test on such crystals, and in our tests on nine compounds of Pd, Pt or Ir without moments, none an oxide, fluoride or chloride, HSE06 missed the measured gap by 0.3 eV on average, either way.", "Coordinates of k are in the reciprocal axes of the conventional cell.", "The remaining notes are on the crystal's structure and ground state.", "The ground state's two gaps alone don't show whether spin–orbit coupling has inverted the bands."], "caution": "Some of these results are doubtful; see the notes after them.", "values": {"refractive_index_at_long_wavelengths": 2.32, "electronic_permittivity": 5.39, "refractive_index_at_589_nm": 2.42, "refractive_index_at_589_nm_by_polarisation": {"along a": 2.39, "along b": 2.29, "along c": 2.58}, "birefringence_at_long_wavelengths": 0.268, "birefringence_at_589_nm": 0.293, "abbe_number": null, "onset_of_direct_absorption_at_1_per_μm_eV": 2.87, "onset_above_band_gap_eV": 1.42, "onset_of_direct_absorption_at_10_per_μm_eV": 3.85, "direct_absorption_at_589_nm_per_μm": 0.0093, "efficiency_of_an_ideal_solar_cell_0.5_μm_thick_by_direct_absorption_percent": 2.9}, "structure": {"cell": {"a": 6.539, "b": 6.599, "c": 3.198}, "sites": [["Pt", "2a", 0, 0, 0], ["Sn", "2c", 0.5, 0, 0.5], ["O", "4g", 0.3047, 0, 0], ["O", "4j", 0, 0.1862, 0.5]], "relaxed_in": "r²SCAN", "starting_structure": "a calculated one from the Open Quantum Materials Database"}, "ground_state": {"method": "r²SCAN", "program": "dft", "energy_above_hull_meV_per_atom": 27, "magnetic_order": "none"}, "notes_on_the_results": {"notes": ["Every transition is moved up by 1.28 eV, which makes the least direct gap 1.44 eV, as in HSE06. That is also its band gap.", "The transition across r²SCAN's least direct gap, at the zone-boundary point k = (0, 1, 0), is forbidden or nearly so: its Kane energy 2|p|²/m is under 0.01 eV. The first transition at that point whose mean Kane energy is 1 eV or more lies 3.01 eV higher.", "Direct absorption that is under 1 per μm, but can still matter in a thick piece, begins at the least direct gap of 1.44 eV.", "Some polarisation reaches 1 per μm at 2.81 eV, and at 3.37 eV all of them do, a spread of 0.56 eV. By axis, it is first reached at 2.81 eV along a, 2.89 eV along b and 3.37 eV along c.", "Up to 8 eV, the mean ε₂, smoothed by 0.1 eV, has peaks of 2.1 at 4.1 eV and 7.9 at 6.5 eV.", "Light of 589 nm lies above the direct gap, so the index there is the real part of a complex one, which we haven't tested and which can change fast with the wavelength. The mean index rises by 0.0866 from 656 to 486 nm, for an Abbe number of 16.4, which doesn't count, since the crystal absorbs at or near those wavelengths.", "Sunlight (AM1.5G) offers 31.1 mA/cm² above the band gap of 1.44 eV, of which a film 500 nm thick on a mirror, with no reflection at its front, absorbs 2.9. With only the radiative loss of a perfect absorber with that gap, a film's efficiency would be 2.9%. That is as uncertain as the absorption near the edge.", "The shift exceeds the gap that it corrects, so the strength of the absorption near the edge is uncertain. If p, d or f levels of Pt form a band edge, spin–orbit coupling mixes them, which can brighten a weak or forbidden transition, though not one that parity forbids, and can shrink the spread between polarisations.", "Spin–orbit coupling, which is left out, widens the least direct gap by 0.20 eV, and may move the onsets by as much.", "The remaining notes are on the crystal's structure and ground state.", "In r²SCAN, a gap as narrow as this crystal's is often half the real one, or less."]}, "run_times": {"this_property": ["HSE06 single point (6 atoms, 216 k-points): 5 s on 16 vCPUs (AMD EPYC).", "r²SCAN single point with independent-particle optics (6 atoms, 448 k-points, 112-point k-mesh for the optics, 50 bands, k·p interpolation between the k-points): 25 s on 4 vCPUs (Intel Xeon).", "r²SCAN single point with independent-particle optics (6 atoms, 448 k-points, 1 k-point for the optics, 13 empty bands): 14 s on 4 vCPUs (Intel Xeon).", "Together these used 3.9 vCPU-minutes."]}}